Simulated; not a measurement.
{"material": "K(110) on B-ended ScB₂(11−21) (aluminium diboride structure)", "family": "metal films on borides", "design": {"metal": "K(110)", "substrate": "ScB2(11-21):B"}, "interface": "K(110) on B-ended ScB₂(11−21) (aluminium diboride structure)", "metal_structure": "bcc", "model": "A clean film on a clean face, at 0 K. It is strained to a common cell with at least six of its atoms to a layer, and never to a smaller one or a multiple of that, even where the two lattices match, so it usually meets the face at many different sites. The work of adhesion is the work to part them, or twice the metal's surface energy if that is less. The contact angle follows from it by the Young–Dupré equation.", "method": "r²SCAN+rVV10 with PAW at 450 eV, in the DFT code. The learned potential PET-MAD searched for the face's reconstruction and the film's placing, and DFT relaxed the lowest that it found, with the ceramic's lower half held and the film's outer layers rigid. There is no dipole correction. Each material's crystal and surface energy, and an insulator's band edges, were calculated once beforehand, and aren't among this design's timed runs.", "check_against_measurements": {"summary": "The work of adhesion was compared with published wetting, mostly read at second hand (Samsonov 1973, Passerone 2006 and 2007, and others). Nearly all is of liquid drops, whose works were divided by 0.78, the median ratio of the liquids' measured tensions to the calculated surface energies. On 18 pairs, changes were 1.21 J/m² off, against 1.36 for predicting none. All 18 were calculated to wet fully, though 13 were measured at over 90°, perhaps on oxidised faces. Each value is then twice the metal's surface energy, whatever the substrate. With one disputed pair, Cu on TiB₂, the method is no better than predicting no change. The height is unchecked. Those pairs are all on TiB₂, ZrB₂ and HfB₂, so the other borides are unchecked, as are films of Sb, Bi and compounds.", "properties": {"work of adhesion": {"bar": "missed, with an error in a change of 1.21 J/m² where at most 0.45 was allowed, and 55% of signs right where 80% were needed", "least_change_taken_as_resolved": "1.3 J/m²"}}}, "known_limit": "The work to part is the strained film's, while the metal's surface energy is the unstrained one. The contact angle, the cap on the work of adhesion and any interface energy therefore mix the two, and may be biased where the strain changes the film's area by over 5%, as it does in this cell. The size of that bias wasn't calculated.", "warnings": ["This face's ending names its highest atoms, or an ionic crystal's highest cation, which needn't make up its whole outer plane."], "caution": "Some of these results are doubtful; see the notes after them.", "work_of_adhesion_J_per_m2": 0.26, "work_to_part_J_per_m2": 1.28, "work_to_part_before_sides_relax_J_per_m2": 1.37, "work_to_part_by_PET_MAD_J_per_m2": 1.2, "given_back_as_sides_relax_J_per_m2": {"film": 0.03, "ceramic": 0.06}, "contact_angle_degrees": 0, "metal_surface_energy_J_per_m2": 0.13, "ceramic_surface_energy_mean_of_both_faces_J_per_m2": 3.21, "first_layer_above_highest_ceramic_atom_angstrom": 1.94, "first_layer_to_nearest_ceramic_atom": {"K–B": {"least_angstrom": 3.11, "mean_angstrom": 3.11, "film_atoms": 7, "film_atoms_near_the_least": 7, "near_means_within_angstrom": 0.35}, "K–Sc": {"least_angstrom": 3.7, "mean_angstrom": 3.71, "film_atoms": 7, "film_atoms_near_the_least": 7, "near_means_within_angstrom": 0.35}}, "in_the_top_angstrom_of_a_cell_of_the_bare_face": "2 B and 1 Sc", "area_angstrom2": 146.6, "film_principal_strains": [0.052, 0.0019], "angle_as_laid_between_film_shortest_in_plane_bond_and_face_shortest_repeat_degrees": 0.0, "k_mesh": [5, 1, 1], "crystals": ["ScB₂ is indexed in P6/mmm, with a = 3.139 Å, c = 3.518 Å, as DFT relaxed it. It started from the Crystallography Open Database's entry 1510831, which PET-MAD relaxed first."], "structure_relaxed_by_PET_MAD": {"cell_angstrom": [[4.715, 0.0, 0.0], [-1.626, 31.098, 0.0], [0.0, 0.0, 32.126]], "elements": ["B", "B", "B", "B", "B", "B", "B", "B", "B", "B", "B", "B", "B", "B", "Sc", "Sc", "Sc", "Sc", "Sc", "Sc", "Sc", "B", "B", "B", "B", "B", "B", "B", "B", "B", "B", "B", "B", "B", "B", "Sc", "Sc", "Sc", "Sc", "Sc", "Sc", "Sc", "B", "B", "B", "B", "B", "B", "B", "B", "B", "B", "B", "B", "B", "B", "Sc", "Sc", "Sc", "Sc", "Sc", "Sc", "Sc", "B", "B", "B", "B", "B", "B", "B", "B", "B", "B", "B", "B", "B", "B", "Sc", "Sc", "Sc", "Sc", "Sc", "Sc", "Sc", "B", "B", "B", "B", "B", "B", "B", "B", "B", "B", "B", "B", "B", "B", "Sc", "Sc", "Sc", "Sc", "Sc", "Sc", "Sc", "B", "B", "B", "B", "B", "B", "B", "B", "B", "B", "B", "B", "B", "B", "Sc", "Sc", "Sc", "Sc", "Sc", "Sc", "Sc", "K", "K", "K", "K", "K", "K", "K", "K", "K", "K", "K", "K", "K", "K", "K", "K", "K", "K", "K", "K", "K", "K", "K", "K", "K", "K", "K", "K"], "positions_angstrom": [[1.94, 30.946, 13.162], [1.985, 4.29, 13.161], [0.407, 8.734, 13.158], [3.543, 13.176, 13.161], [1.962, 17.618, 13.16], [0.385, 22.06, 13.159], [-1.195, 26.503, 13.161], [-0.29, 27.789, 13.162], [4.469, 1.134, 13.161], [2.89, 5.575, 13.162], [1.311, 10.018, 13.161], [-0.268, 14.461, 13.162], [2.866, 18.904, 13.161], [1.289, 23.346, 13.16], [-0.506, 30.309, 12.665], [4.255, 3.653, 12.664], [2.676, 8.096, 12.664], [1.097, 12.539, 12.665], [-0.484, 16.982, 12.666], [2.653, 21.424, 12.665], [1.075, 25.867, 12.665], [0.782, 28.324, 11.958], [0.828, 1.668, 11.957], [3.964, 6.109, 11.958], [2.385, 10.553, 11.957], [0.804, 14.996, 11.958], [-0.775, 19.438, 11.957], [2.362, 23.88, 11.958], [1.797, 29.757, 11.96], [1.842, 3.101, 11.96], [0.264, 7.543, 11.96], [3.399, 11.987, 11.96], [1.819, 16.429, 11.96], [0.241, 20.871, 11.96], [3.377, 25.314, 11.96], [3.077, 27.781, 11.164], [3.123, 1.126, 11.164], [1.544, 5.568, 11.163], [-0.036, 10.011, 11.163], [3.1, 14.453, 11.164], [1.52, 18.896, 11.163], [-0.058, 23.338, 11.163], [2.841, 30.171, 10.509], [2.887, 3.516, 10.508], [1.309, 7.958, 10.508], [-0.271, 12.401, 10.509], [2.864, 16.843, 10.508], [1.285, 21.286, 10.508], [-0.294, 25.728, 10.509], [0.744, 27.198, 10.51], [0.789, 0.543, 10.51], [3.925, 4.986, 10.51], [2.346, 9.428, 10.51], [0.766, 13.871, 10.51], [-0.813, 18.313, 10.51], [2.323, 22.756, 10.51], [0.477, 29.616, 9.782], [0.523, 2.96, 9.782], [3.659, 7.403, 9.782], [2.08, 11.846, 9.782], [0.5, 16.288, 9.782], [3.636, 20.731, 9.782], [2.057, 25.173, 9.782], [1.777, 27.587, 9.064], [1.823, 0.932, 9.064], [0.244, 5.374, 9.064], [3.379, 9.817, 9.064], [1.8, 14.259, 9.064], [0.221, 18.702, 9.064], [3.356, 23.144, 9.064], [2.822, 29.068, 9.064], [2.868, 2.413, 9.064], [1.289, 6.855, 9.064], [-0.29, 11.298, 9.064], [2.845, 15.74, 9.064], [1.266, 20.183, 9.064], [-0.314, 24.625, 9.064], [-0.563, 27.02, 8.363], [4.199, 0.364, 8.363], [2.619, 4.807, 8.363], [1.04, 9.25, 8.363], [-0.539, 13.692, 8.363], [2.596, 18.135, 8.363], [1.017, 22.577, 8.363], [-0.841, 29.438, 7.606], [3.921, 2.782, 7.606], [2.341, 7.225, 7.606], [0.762, 11.668, 7.606], [-0.818, 16.11, 7.606], [2.318, 20.553, 7.606], [0.738, 24.995, 7.606], [0.201, 30.915, 7.607], [0.248, 4.26, 7.607], [3.383, 8.702, 7.607], [1.804, 13.145, 7.607], [0.224, 17.587, 7.607], [3.36, 22.03, 7.607], [1.78, 26.472, 7.607], [1.516, 28.88, 6.86], [1.563, 2.225, 6.86], [-0.017, 6.668, 6.86], [3.119, 11.11, 6.86], [1.539, 15.553, 6.86], [-0.04, 19.995, 6.86], [3.096, 24.438, 6.86], [2.9, 26.866, 6.289], [2.946, 0.211, 6.289], [1.367, 4.654, 6.289], [-0.212, 9.096, 6.289], [2.923, 13.539, 6.289], [1.344, 17.981, 6.289], [-0.236, 22.424, 6.289], [-0.837, 28.251, 6.289], [3.925, 1.596, 6.289], [2.345, 6.038, 6.289], [0.766, 10.481, 6.289], [3.901, 14.924, 6.289], [2.322, 19.366, 6.289], [0.742, 23.809, 6.289], [-1.056, 30.695, 5.5], [3.706, 4.04, 5.5], [2.126, 8.483, 5.5], [0.547, 12.925, 5.5], [3.682, 17.368, 5.5], [2.103, 21.81, 5.5], [0.524, 26.253, 5.5], [3.612, 24.084, 15.034], [2.026, 28.531, 15.038], [5.147, 32.971, 15.038], [8.292, 37.409, 15.031], [1.998, 41.852, 15.031], [5.13, 46.298, 15.042], [3.549, 50.732, 15.035], [2.721, 21.403, 18.996], [1.347, 25.775, 19.003], [4.435, 30.232, 19.051], [2.657, 34.736, 19.046], [5.893, 39.143, 19.01], [-0.34, 43.534, 19.042], [2.699, 48.032, 19.048], [4.489, 23.668, 22.877], [1.562, 28.11, 22.877], [3.35, 32.553, 22.877], [5.139, 36.995, 22.877], [2.212, 41.438, 22.877], [4.001, 45.88, 22.877], [1.074, 50.323, 22.877], [1.237, 21.446, 26.626], [3.025, 25.889, 26.626], [4.814, 30.331, 26.626], [1.887, 34.774, 26.626], [3.676, 39.216, 26.626], [0.749, 43.659, 26.626], [2.538, 48.102, 26.626]]}, "structure_relaxed_by_DFT": {"cell_angstrom": [[4.715, 0.0, 0.0], [-1.626, 31.098, 0.0], [0.0, 0.0, 32.126]], "elements": ["B", "B", "B", "B", "B", "B", "B", "B", "B", "B", "B", "B", "B", "B", "Sc", "Sc", "Sc", "Sc", "Sc", "Sc", "Sc", "B", "B", "B", "B", "B", "B", "B", "B", "B", "B", "B", "B", "B", "B", "Sc", "Sc", "Sc", "Sc", "Sc", "Sc", "Sc", "B", "B", "B", "B", "B", "B", "B", "B", "B", "B", "B", "B", "B", "B", "Sc", "Sc", "Sc", "Sc", "Sc", "Sc", "Sc", "B", "B", "B", "B", "B", "B", "B", "B", "B", "B", "B", "B", "B", "B", "Sc", "Sc", "Sc", "Sc", "Sc", "Sc", "Sc", "B", "B", "B", "B", "B", "B", "B", "B", "B", "B", "B", "B", "B", "B", "Sc", "Sc", "Sc", "Sc", "Sc", "Sc", "Sc", "B", "B", "B", "B", "B", "B", "B", "B", "B", "B", "B", "B", "B", "B", "Sc", "Sc", "Sc", "Sc", "Sc", "Sc", "Sc", "K", "K", "K", "K", "K", "K", "K", "K", "K", "K", "K", "K", "K", "K", "K", "K", "K", "K", "K", "K", "K", "K", "K", "K", "K", "K", "K", "K"], "positions_angstrom": [[1.949, 30.946, 13.142], [1.996, 4.29, 13.142], [0.417, 8.734, 13.141], [3.552, 13.176, 13.141], [1.972, 17.618, 13.142], [0.394, 22.06, 13.141], [-1.186, 26.504, 13.142], [-0.285, 27.78, 13.14], [4.476, 1.124, 13.14], [2.896, 5.566, 13.14], [1.318, 10.009, 13.14], [-0.262, 14.452, 13.14], [2.873, 18.894, 13.14], [1.295, 23.336, 13.14], [-0.511, 30.31, 12.674], [4.251, 3.654, 12.674], [2.672, 8.097, 12.674], [1.092, 12.539, 12.674], [-0.487, 16.982, 12.674], [2.649, 21.424, 12.674], [1.069, 25.867, 12.674], [0.741, 28.339, 11.919], [0.788, 1.684, 11.919], [3.924, 6.126, 11.919], [2.344, 10.569, 11.919], [0.765, 15.011, 11.919], [-0.815, 19.454, 11.919], [2.321, 23.896, 11.919], [1.764, 29.793, 11.917], [1.811, 3.137, 11.916], [0.232, 7.58, 11.917], [3.367, 12.023, 11.917], [1.788, 16.465, 11.916], [0.208, 20.907, 11.917], [3.344, 25.35, 11.917], [3.068, 27.784, 11.18], [3.114, 1.128, 11.18], [1.535, 5.571, 11.18], [-0.044, 10.014, 11.18], [3.091, 14.456, 11.18], [1.512, 18.898, 11.18], [-0.068, 23.341, 11.18], [2.846, 30.173, 10.489], [2.892, 3.518, 10.489], [1.313, 7.961, 10.489], [-0.266, 12.403, 10.489], [2.869, 16.846, 10.489], [1.29, 21.288, 10.489], [-0.289, 25.731, 10.489], [0.741, 27.195, 10.49], [0.788, 0.54, 10.49], [3.923, 4.982, 10.49], [2.344, 9.425, 10.49], [0.764, 13.867, 10.49], [-0.815, 18.31, 10.49], [2.32, 22.752, 10.49], [0.473, 29.615, 9.784], [0.52, 2.96, 9.784], [3.655, 7.402, 9.784], [2.076, 11.845, 9.784], [0.497, 16.287, 9.784], [3.632, 20.73, 9.784], [2.053, 25.172, 9.784], [1.777, 27.587, 9.064], [1.823, 0.932, 9.064], [0.244, 5.374, 9.064], [3.379, 9.817, 9.064], [1.8, 14.259, 9.064], [0.221, 18.702, 9.064], [3.356, 23.144, 9.064], [2.822, 29.068, 9.064], [2.868, 2.413, 9.064], [1.289, 6.855, 9.064], [-0.29, 11.298, 9.064], [2.845, 15.74, 9.064], [1.266, 20.183, 9.064], [-0.314, 24.625, 9.064], [-0.563, 27.02, 8.363], [4.199, 0.364, 8.363], [2.619, 4.807, 8.363], [1.04, 9.25, 8.363], [-0.539, 13.692, 8.363], [2.596, 18.135, 8.363], [1.017, 22.577, 8.363], [-0.841, 29.438, 7.606], [3.921, 2.782, 7.606], [2.341, 7.225, 7.606], [0.762, 11.668, 7.606], [-0.818, 16.11, 7.606], [2.318, 20.553, 7.606], [0.738, 24.995, 7.606], [0.201, 30.915, 7.607], [0.248, 4.26, 7.607], [3.383, 8.702, 7.607], [1.804, 13.145, 7.607], [0.224, 17.587, 7.607], [3.36, 22.03, 7.607], [1.78, 26.472, 7.607], [1.516, 28.88, 6.86], [1.563, 2.225, 6.86], [-0.017, 6.668, 6.86], [3.119, 11.11, 6.86], [1.539, 15.553, 6.86], [-0.04, 19.995, 6.86], [3.096, 24.438, 6.86], [2.9, 26.866, 6.289], [2.946, 0.211, 6.289], [1.367, 4.654, 6.289], [-0.212, 9.096, 6.289], [2.923, 13.539, 6.289], [1.344, 17.981, 6.289], [-0.236, 22.424, 6.289], [-0.837, 28.251, 6.289], [3.925, 1.596, 6.289], [2.345, 6.038, 6.289], [0.766, 10.481, 6.289], [3.901, 14.924, 6.289], [2.322, 19.366, 6.289], [0.742, 23.809, 6.289], [-1.056, 30.695, 5.5], [3.706, 4.04, 5.5], [2.126, 8.483, 5.5], [0.547, 12.925, 5.5], [3.682, 17.368, 5.5], [2.103, 21.81, 5.5], [0.524, 26.253, 5.5], [3.617, 24.076, 15.081], [2.033, 28.522, 15.085], [5.161, 32.963, 15.085], [8.301, 37.403, 15.08], [2.012, 41.848, 15.081], [5.141, 46.29, 15.085], [3.56, 50.729, 15.083], [2.651, 21.445, 19.022], [1.329, 25.823, 19.04], [4.397, 30.268, 19.11], [2.592, 34.788, 19.097], [5.849, 39.192, 19.023], [-0.328, 43.56, 19.089], [2.64, 48.073, 19.102], [4.488, 23.659, 22.861], [1.562, 28.101, 22.861], [3.35, 32.544, 22.861], [5.139, 36.986, 22.861], [2.212, 41.429, 22.861], [4.001, 45.872, 22.861], [1.074, 50.314, 22.861], [1.237, 21.438, 26.61], [3.025, 25.88, 26.61], [4.814, 30.323, 26.61], [1.887, 34.765, 26.61], [3.676, 39.208, 26.61], [0.749, 43.65, 26.61], [2.538, 48.093, 26.61]]}, "work_of_adhesion_is_capped": "The calculated work to part is larger than the metal's own work of cohesion, so the work of adhesion is the latter. The work to part is the interface's, and a margin of under about 0.1 J/m² doesn't settle which would break first.", "notes_on_the_results": {"warnings": ["The first layer's atoms have moved sideways against one another by 1.3 Å in rms, so that layer has turned or rearranged under the rest of the film, and the results are for that structure. In PET-MAD this placing takes 1.20 J/m² to part, against a median of 1.20 for all 16."]}, "run_times": ["search of a film's placings with PET-MAD (154 atoms): 168 s on 16 vCPUs (AMD EPYC).", "r²SCAN+rVV10 relaxation of a slab, 5 runs (28 to 154 atoms): 17 to 205 s each on 16 vCPUs (AMD EPYC)."]}